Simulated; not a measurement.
{"formula": "KMnP", "space_group": "P4/nmm", "property": "band gap", "method": {"name": "HSE06, without phonons or spin–orbit coupling", "program": "dft", "known_error": "In our tests on 44 magnetic insulators of 3d metals, HSE06 missed the measured gap, mostly an edge of absorption, by 0.7 eV on average, and was usually too wide."}, "notes": ["Whether the gap is direct is judged in the zone of the magnetic cell, which is twice as large as the crystal's primitive cell and folds its bands.", "The remaining notes are on the crystal's structure and ground state.", "r²SCAN+rVV10 can choose the wrong magnetic order, or give one to a crystal that really has none."], "caution": "The crystal's structure or ground state is in some doubt; see the notes after the results.", "structure": {"origin_choice": 2, "cell": {"a": 4.192, "c": 7.607}, "sites": [["K", "2c", 0.25, 0.25, 0.3561], ["Mn", "2a", 0.75, 0.25, 0], ["P", "2c", 0.25, 0.25, 0.8235]], "relaxed_in": "r²SCAN+rVV10", "starting_structure": "a calculated one from the Materials Project"}, "values": {"band_gap_eV": 2.13, "gap_type": "direct", "least_direct_gap_eV": 2.13}, "ground_state": {"method": "r²SCAN+rVV10", "program": "dft", "energy_above_hull_meV_per_atom": 0, "band_gap_eV": 1.2, "magnetic_order": "antiferromagnetic"}, "notes_on_the_results": {"notes": ["The remaining notes are on the crystal's structure and ground state.", "The crystal's relaxation moved far from the starting structure.", "The crystal's strongest bonds, judged by their lengths, formed layers before its relaxation, and now form a three-dimensional network."]}, "run_times": {"this_property": ["HSE06 single point with band energies (12 atoms, 36 k-points, bands at 4 k-points, spin-polarised): 28 s on 16 vCPUs (AMD EPYC)."]}}